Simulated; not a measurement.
{"formula": "Ti2Zn5Sn", "space_group": "Pbam", "property": "electric field gradients and quadrupole couplings", "method": {"name": "r²SCAN", "program": "dft", "known_error": "In our tests on 74 crystals, 83 quadrupole couplings of various elements lay typically 10% from the measured ones, and within 25% four times in five, though small ones can be far off."}, "notes": ["The gradients are for atoms at rest. Vzz is the tensor's principal value of largest size. A coupling is the size of eQVzz/h, for the isotope's tabulated quadrupole moment Q (Stone, IAEA, INDC(NDS)-0833, 2021). A site's number counts its element's sites in the structure's order.", "Spin–orbit coupling is left out, which can move the gradients at and beside Sn. In our tests it moved some heavy elements' by next to nothing, and Bi's in Bi₂Se₃ by over half."], "caution": "Some of these results are doubtful; see the notes after them.", "values": {"sites": {"Ti": {"Vzz_1e21_V_per_m2": -0.08, "asymmetry": 0.21, "isotope": "49Ti", "quadrupole_coupling_size_MHz": 0.504, "highest_NQR_line_MHz": 0.108}, "Zn1": {"Vzz_1e21_V_per_m2": 4.75, "asymmetry": 0.1, "Vzz_axis": "at 56° to its shortest bond (to Zn)", "isotope": "67Zn", "quadrupole_coupling_size_MHz": 14.0, "highest_NQR_line_MHz": 4.19}, "Zn2": {"Vzz_1e21_V_per_m2": 4.13, "asymmetry": 0.19, "Vzz_axis": "along c", "isotope": "67Zn", "quadrupole_coupling_size_MHz": 12.2, "highest_NQR_line_MHz": 3.63}, "Zn3": {"Vzz_1e21_V_per_m2": 4.2, "asymmetry": 0.07, "Vzz_axis": "at 48° to its shortest bond (to Zn)", "isotope": "67Zn", "quadrupole_coupling_size_MHz": 12.4, "highest_NQR_line_MHz": 3.71}, "Sn": {"Vzz_1e21_V_per_m2": 20.5, "asymmetry": 0.12}}}, "structure": {"cell": {"a": 5.635, "b": 11.229, "c": 3.934}, "sites": [["Ti", "4g", 0.2457, 0.3756, 0], ["Zn", "2b", 0, 0, 0.5], ["Zn", "4g", 0.231, 0.1335, 0], ["Zn", "4h", 0.0047, 0.7576, 0.5], ["Sn", "2d", 0, 0.5, 0.5]], "relaxed_in": "r²SCAN", "starting_structure": "a guess, made by putting other elements into another crystal's structure, and relaxing or resizing it with learned potentials"}, "ground_state": {"method": "r²SCAN", "program": "dft", "energy_above_hull_meV_per_atom": 0, "magnetic_order": "none"}, "notes_on_the_results": {"notes": ["At Ti and Sn, a coarser mesh of k-points may change the gradient by up to a quarter, or by 0.04 × 10²¹ V/m² where it is small."]}, "run_times": {"this_property": ["r²SCAN single point with electric field gradients, 2 runs (16 atoms): 18 s (378 k-points) and 22 s (704 k-points) on 16 vCPUs (AMD EPYC)."]}}